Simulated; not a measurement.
{"formula": "Cd2P6O17", "space_group": "P2_1/c", "property": "point defect", "of": {"defect": "Cd vacancy"}, "method": {"name": "r²SCAN supercell at one k-point, searched from several starting structures in PBEsol, corrected for its size, and set against HSE06's band edges", "program": "VASP 6.6.1, with our DFT code for the band edges and the permittivity, and pydefect 0.10.1 for the correction"}, "notes": ["Only the nearest neighbours are listed, so longer bonds may be left out.", "The remaining notes are on the crystal's structure and ground state.", "The gap in r²SCAN is typically 20 to 30% too narrow, by our tests."], "caution": "Some of these results are doubtful; see the notes after them.", "values": {"stable_charges": null, "transition_levels": null, "formation_energy_with_fermi_level_at_valence_band_top_eV": null, "formation_energy_with_fermi_level_in_mid_gap_eV": null}, "structure": {"cell": {"a": 5.518, "b": 18.145, "c": 7.64, "beta": 111.66}, "sites": [["Cd", "4e", 0.4042, 0.0722, 0.6421], ["P", "4e", 0.0064, 0.0299, 0.1948], ["P", "4e", 0.2123, 0.6773, 0.0269], ["P", "4e", 0.2354, 0.6689, 0.4216], ["O", "2a", 0, 0, 0], ["O", "4e", 0.0115, 0.1178, 0.1578], ["O", "4e", 0.0136, 0.1275, 0.5345], ["O", "4e", 0.1019, 0.7402, 0.4605], ["O", "4e", 0.2392, 0.5117, 0.279], ["O", "4e", 0.2654, 0.0113, 0.3423], ["O", "4e", 0.3228, 0.6875, 0.2538], ["O", "4e", 0.442, 0.6651, 0.9751], ["O", "4e", 0.4503, 0.6396, 0.5841]], "relaxed_in": "r²SCAN", "starting_structure": "a measured one from the Crystallography Open Database"}, "ground_state": {"method": "r²SCAN", "program": "our DFT code", "energy_above_hull_meV_per_atom": 2, "magnetic_order": "none"}, "notes_on_the_results": {"notes": ["By its imaginary polar vibration the perfect crystal would distort at 0 K, and these numbers are for the undistorted form.", "Charges from +2 to −2 were calculated, in a supercell of 150 atoms whose images lie 10.9 Å apart. There, at one mean-value k-point, away from Γ, VASP relaxed 50 defect structures with PBEsol, and then, with r²SCAN, the best at each charge that the defect held. A relaxation stops, often at its first step in the second functional, once it is predicted to gain under 4 meV more in the first or 8 meV in the second, and that gain is counted. One that runs out of steps may have up to 50 meV left. The size correction (after Kumagai and Oba) uses a static permittivity taken as 4.6 to 8.6 by axis. In our DFT code's perturbation theory with r²SCAN a polar vibration is imaginary, at 31i cm⁻¹, so the crystal has no static permittivity of its own, and that vibration is taken as real and very soft.", "The band edges are HSE06's, by our DFT code, 6.4 eV apart. Aligned by the mean electrostatic potential, HSE06's valence-band top lies 0.85 eV below r²SCAN's, and its conduction-band bottom 0.38 eV above r²SCAN's, whose gap is 5.21 eV with the supercell's settings. Unless it is said below, a deep level stays put while those edges move, so its depth changes by that edge's shift.", "The defect's levels aren't settled, since at a charge of −1 a run didn't finish or didn't settle.", "The study goes on without counting those runs of the defect, so none of the numbers below is settled. As the Fermi level rises through the gap, the defect's charge goes from +2 to −1, then −2. (+2/−1) isn't settled: at a charge of +1, its electron might trap itself in so polar a crystal, and no distortion that would trap it was calculated. The charge of +2 may not be stable at all, since the state at a charge of 0 may lie lower. (−1/−2) lies 3.23 eV above the valence-band top and 3.21 eV below the conduction-band bottom: its hole traps itself on a single O (one with 1 P neighbour). That comes from the closed shell's own orbital, counted from the band edge, which avoids the self-interaction that spreads such a carrier. This level moves with that edge, so HSE06's shift is no part of its depth.", "At a charge of −2, its 6 nearest O (at first 2.22 to 2.40 Å away) move by 0.1 to 0.5 Å outwards. At a charge of +2, one O atom nearby moves 1.6 Å towards the site, and then has 1 P at 1.44 Å, while 7 other O atoms move 0.8 to 1.6 Å, and 4 atoms have between them formed 2 O–O bonds of 1.50 Å. At a charge of −1 the defect has the trapped hole. 78% of its orbital is on one O, with 17% on another O nearby. The first O's bond to P, of 1.45 Å, lengthens by 0.08 Å.", "Formation energy, not settled: 1.98 eV with the Fermi level in mid-gap (4.42 eV at the valence-band top and −4.45 eV at the conduction-band bottom), under the conditions of growth that favour the defect most, with a chemical potential, counted from the element at 0 K, of −3.52 eV for Cd, in equilibrium with O₂ gas at 1000 K and 1 bar, solid CdP₂O₆ from the Materials Project and solid CdP₄O₁₁ from the Materials Project. Under the conditions that favour it least, it costs 1.89 eV more. Where the energy is below zero, the defect would form until it had moved the Fermi level. These energies put the crystal 2 meV per atom above its competing phases of other formulas, which is within the functional's error, so it is taken as level with them, which narrows the chemical potentials' range or fixes them.", "At a charge of −1 the defect can capture an electron from the conduction-band bottom, which frees 3.21 eV. Its luminescence isn't settled, since its levels aren't, so these numbers are only for information. The atoms then move, by 6.4 amu^½ Å in mass-weighted distance, and give 1.62 eV to phonons, so the emission peaks at 1.59 eV. Of that relaxation, 0.28 eV is the correction for the cell's size, mostly for the ions' polarisation beyond it. The motion and its forces are only those within the cell. By the forces that set off that motion, the phonons' mean energy is 96 meV, and so the Huang–Rhys factor is 17. That makes the band 0.93 eV wide at half its height in the cold, and 0.95 eV at 300 K. The two states' parabolas cross 0.39 eV up, which is the classical barrier to capture without light. Any error in HSE06's gap passes into these energies.", "At a charge of 0 and −1 at least one starting structure didn't settle, or rearranged the whole cell, and is left out. At a charge of 0 or above, the vacancy's holes can bond the anions around it in many ways. So further starting structures brought those anions together, or moved one towards the empty site. The most promising new structures, if any, were also relaxed in r²SCAN, and count where it finds them clearly lower. A still lower one isn't ruled out.", "These further numbers aren't settled. States at a charge of +1 and 0 aren't counted, since this method can't put a further, loosely held hole on the same footing as the trapped first one. If they are counted, then by r²SCAN's own states, at +2, +1, 0, −1 and −2, without the trapped one, (+2/+1) lies 0.59 eV inside the valence band, (+1/0) lies 1.05 eV above the valence-band top and (0/−1) lies 1.44 eV above the valence-band top."], "on_the_method": {"known_error": "This sort of defect wasn't checked systematically, but donors' levels deeper than 0.1 eV were 0.4 eV from measured ones on average, and anion vacancies' 0.6 eV; formation energies were 0.5 eV off for Schottky and Frenkel pairs, nearly all in halides, and a like calculation of neutral oxygen vacancies was 0.8 eV off."}}, "run_times": {"this_property": ["Our DFT code, r²SCAN single point (50 atoms, 16 k-points): 8 s on 16 vCPUs (AMD EPYC).", "Our DFT code, HSE06 single point with band energies (50 atoms, 10 k-points, bands at 3 k-points): 4.5 min on 32 vCPUs (Intel Xeon).", "Our DFT code, r²SCAN single point with band energies (50 atoms, 24 k-points, bands at 4 k-points): 15 s on 16 vCPUs (AMD EPYC).", "Our DFT code, r²SCAN DFPT Γ-point phonons, permittivity and Born charges with their ground state (50 atoms, 16 k-points, further k-points of its own for the field's response): 6.1 min on 16 vCPUs (Intel Xeon).", "pydefect, finite-size charge corrections, 46 runs: 2 to 6 s each on 4 vCPUs, summing to 2.7 min.", "Its runs, timed or not, include those on the perfect crystal, and any on an element, but not those behind its hull of competing phases."]}}